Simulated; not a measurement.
{"formula": "Tl4BiF7", "space_group": "C2/m", "property": "orbital make-up of the electronic states", "method": {"name": "r²SCAN+rVV10, with Löwdin's projections of the states", "program": "our DFT code", "known_error": "In our tests on 61 crystals, our DFT code and VASP agreed within 0.05 eV on a centre and 1 point on a share nine times in ten, but another choice of orbitals often changes a share by 10 to 60% of itself, and typically moves a centre by 0.1 eV, or by 0.3 for an early metal's d and 0.7 for a metal's p."}, "notes": ["Our DFT code projects the states on free atoms' orbitals, made orthogonal by Löwdin's method, and our own script averages over energy, so counts and shares are approximate.", "A shell's centre is the mean energy of the middle 80% of its filled states, over all its element's atoms, and its marks are the means around their 10% and 90% points. Its count includes its share of the bonds, so a formally empty shell has one too.", "What a shell has below the lowest energy that is counted, as in the 2s bands of N, O and F, is left out, so its count can be short.", "Energies are from the valence-band top, and states are counted down to −12 eV, or −17 for Tl 6s and Bi 6s. A shell may have gaps between its marks, so its centre is a mean and needn't be a level. Weight in a distant band can pull a mark far out, and the centre too.", "The shares of the highest filled and the lowest empty state are means over any states that are degenerate with them. Those within 0.3 eV can differ, since a flatter band nearby can outweigh that state.", "The rest of the states lies in shells that aren't named, such as most elements' outer s, or in no orbital, as between the atoms.", "These states are calculated without spin–orbit coupling, which would split Bi 6p and Tl 6p.", "The remaining notes are on the crystal's structure and ground state.", "Without spin–orbit coupling, the gap in r²SCAN+rVV10 of a compound of Pb, Bi or Po can be far wider than the real one, as it is in PbTe and Bi₂Te₃.", "With spin–orbit coupling a gap in r²SCAN+rVV10 is usually too narrow, so it needn't be nearer the real one than the gap without."], "structure": {"cell": {"a": 18.526, "b": 4.509, "c": 6.265, "beta": 110.86}, "sites": [["Tl", "4i", 0.2848, 0, 0.782], ["Tl", "4i", 0.4067, 0, 0.4382], ["Bi", "2a", 0, 0, 0], ["F", "2b", 0, 0.5, 0], ["F", "4i", 0.0787, 0, 0.7969], ["F", "4i", 0.1093, 0, 0.3148], ["F", "4i", 0.276, 0, 0.165]], "relaxed_in": "r²SCAN+rVV10", "starting_structure": "a calculated one from the Alexandria database"}, "values": {"filled_shells": {"Tl 6s": {"electrons_per_atom": 1.8, "centre_eV": -2.72, "lower_mark_eV": -5.1, "upper_mark_eV": -0.2}, "Tl 6p": {"electrons_per_atom": 0.6, "centre_eV": -3.08, "lower_mark_eV": -5.0, "upper_mark_eV": -0.9}, "Bi 6s": {"electrons_per_atom": 1.8, "centre_eV": -7.68, "lower_mark_eV": -10.1, "upper_mark_eV": -0.6}, "Bi 6p": {"electrons_per_atom": 1.0, "centre_eV": -4.53, "lower_mark_eV": -5.9, "upper_mark_eV": -3.2}, "F 2p": {"electrons_per_atom": 5.6, "centre_eV": -3.14, "lower_mark_eV": -4.8, "upper_mark_eV": -1.5}}, "shares_within_0.3_eV_of_the_valence_band_top_percent": {"Tl 6s": 56, "F 2p": 38, "Tl 6p": 2, "Bi 6s": 2, "the rest": 1}, "shares_within_0.3_eV_of_the_conduction_band_bottom_percent": {"Tl 6p": 76, "Bi 6p": 9, "F 2p": 6, "Tl 6s": 1, "the rest": 8}, "shares_of_the_highest_filled_state_percent": {"Tl 6s": 64, "F 2p": 34, "Tl 6p": 2, "the rest": 1}, "shares_of_the_lowest_empty_state_percent": {"Tl 6p": 85, "F 2p": 4, "Bi 6p": 3, "the rest": 8}}, "ground_state": {"method": "r²SCAN+rVV10", "program": "our DFT code", "energy_above_hull_meV_per_atom": 84, "magnetic_order": "none"}, "run_times": {"this_property": ["Our DFT code, r²SCAN+rVV10 single point with density of states (12 atoms, 180 k-points, 1,690-point k-mesh for the density of states): 67 s on 16 vCPUs (Intel Xeon)."]}}